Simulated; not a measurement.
{"formula": "Ni12AlB5", "space_group": "Immm", "property": "orbital make-up of the electronic states", "method": {"name": "r²SCAN, with Löwdin's projections of the states", "program": "our DFT code", "known_error": "In our tests on 61 crystals, our DFT code and VASP agreed within 0.05 eV on a centre and 1 point on a share nine times in ten, but another choice of orbitals often changes a share by 10 to 60% of itself, and typically moves a centre by 0.1 eV, or by 0.3 for an early metal's d and 0.7 for a metal's p."}, "notes": ["Our DFT code projects the states on free atoms' orbitals, made orthogonal by Löwdin's method, and our own script averages over energy, so counts and shares are approximate.", "A shell's centre is the mean energy of the middle 80% of its filled states, over all its element's atoms, and its marks are the means around their 10% and 90% points. Its count includes its share of the bonds, so a formally empty shell has one too.", "Energies are from the Fermi level, and states are counted down to −12 eV, or −17 for Al 3p and B 2p. A shell may have gaps between its marks, so its centre is a mean and needn't be a level. Weight in a distant band can pull a mark far out, and the centre too.", "Densities of states are of both spins, and are converged to about 5%, except beside narrow peaks and in dips. Those at the Fermi level are averaged over about 0.1 eV, so beside a steep edge they take in its tail.", "The rest of the states lies in shells that aren't named, such as most elements' outer s, or in no orbital, as between the atoms. Most metals' empty p shells aren't projected on, so their neighbours' counts and shares take in part of that weight."], "values": {"filled_shells": {"Ni 3d": {"electrons_per_atom": 8.8, "centre_eV": -2.37, "lower_mark_eV": -4.6, "upper_mark_eV": -0.8}, "Al 3p": {"electrons_per_atom": 2.5, "centre_eV": -4.42, "lower_mark_eV": -7.5, "upper_mark_eV": -2.3}, "B 2p": {"electrons_per_atom": 2.7, "centre_eV": -5.46, "lower_mark_eV": -9.1, "upper_mark_eV": -2.4}}, "states_at_the_fermi_level_per_eV_per_atom": 0.42, "mean_states_per_eV_per_atom_in_ranges_from_the_fermi_level": {"−1.5 to 0 eV": 1.18, "−0.3 to 0 eV": 0.47, "0 to 0.3 eV": 0.47, "0 to 1.5 eV": 0.39}, "shares_at_the_fermi_level_percent": {"Ni 3d": 76, "B 2p": 14, "Al 3p": 3, "the rest": 8}, "states_at_the_fermi_level_per_eV_per_atom_of_its_element": {"Ni 3d": 0.47, "Al 3p": 0.24, "B 2p": 0.21}}, "structure": {"cell": {"a": 6.622, "b": 6.647, "c": 7.477}, "sites": [["Ni", "8l", 0, 0.186, 0.2741], ["Ni", "8m", 0.3118, 0, 0.1759], ["Ni", "8n", 0.2148, 0.3161, 0], ["Al", "2a", 0, 0, 0], ["B", "2c", 0.5, 0.5, 0], ["B", "4h", 0, 0.3496, 0.5], ["B", "4j", 0.5, 0, 0.3811]], "relaxed_in": "r²SCAN", "starting_structure": "a calculated one from the Alexandria database"}, "ground_state": {"method": "r²SCAN", "program": "our DFT code", "energy_above_hull_meV_per_atom": 52, "magnetic_order": "none"}, "notes_on_the_results": {"notes": ["Within 1.5 eV of the Fermi level the density of states, per eV and atom and averaged over about 0.1 eV, is highest (1.69) at −1.10 eV. Within 1.5 eV of the Fermi level it is lowest (0.27) at the upper end of that range."]}, "run_times": {"this_property": ["Our DFT code, r²SCAN single point with density of states (18 atoms, 8×8×8 k-mesh, 14×14×14 k-mesh for the density of states): 59 s on 16 vCPUs (AMD EPYC)."]}}